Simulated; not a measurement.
{"formula": "CaCuAs", "space_group": "P6_3/mmc", "property": "surface energy and band edges", "of": {"face": "(1 0 -1 2)", "termination": "CuAs, with 2 Ca at 0.45 Å beneath it as cut"}, "method": {"name": "r²SCAN on a slab, with HSE06 for the band edges that are marked so", "program": "dft", "known_error": "In our tests on ten faces, ionisation energies were on average 0.4 eV off in HSE06 and 0.8 in r²SCAN, and up to 1.1 and 1.7 too low (MgO), and seven faces' affinities 0.3 and 0.4 eV off on average, and up to 0.9 and 1.2; the surface energy is untested."}, "notes": ["The band edges given are the crystal's own.", "The surface stress is rough: in our test on one face of a metal, it went from 0.8 to 1.9 N/m with the mesh and the thickness.", "The slab is bare and stoichiometric. A learned potential (PET-OMat) chose its cut and starting positions, from which r²SCAN relaxed it, with its middle held. A reconstruction may have been missed."], "caution": "Some of these results are doubtful; see the notes after them.", "values": {"surface_energy_J_per_m2": 0.93, "ionisation_energy_eV": 3.1, "electron_affinity_eV": 2.98, "ionisation_energy_hse06_eV": 3.27, "electron_affinity_hse06_eV": 2.75, "work_function_eV": 3.23, "gap_at_face_eV": 0.0, "tensile_surface_stress_averaged_over_directions_N_per_m": 0.0, "outer_atoms_move_out_from_slab_middle_A": {"As": -0.09, "Cu": -0.14}}, "structure": {"cell": {"a": 4.158, "c": 7.945}, "sites": [["Ca", "2a", 0, 0, 0], ["Cu", "2c", "1/3", "2/3", 0.25], ["As", "2d", "1/3", "2/3", 0.75]], "relaxed_in": "r²SCAN", "starting_structure": "a calculated one from the Materials Project", "slab": {"atoms": 42, "thickness_A": 18.7, "surface_cell": {"a": 4.16, "b": 10.72, "gamma": 90.0}}}, "ground_state": {"method": "r²SCAN", "program": "dft", "energy_above_hull_meV_per_atom": 0, "magnetic_order": "none"}, "notes_on_the_results": {"notes": ["Those differ slightly, which adds to the error of any difference between the runs, and can by itself fail a check.", "The face has states of its own at the Fermi level. Moments or a larger reconstruction could open a gap and lower the energy.", "In the slab's middle the Fermi level lies 0.1 eV under the crystal's gap. In a thick crystal, charge would pass between the face and the inside and bend the bands, so the ionisation energy and the affinity may be too low by about as much.", "HSE06 was run on a mesh that is coarse for a slab with no gap, so its band edges are less sure.", "The cut breaks 13.5 Ca–As (3.12 Å) and 4.5 Cu–As (2.40 Å) bonds per nm², besides 13.5 Ca–Cu (3.12 Å) contacts, for the two new faces together.", "The remaining notes are on the crystal's structure and ground state.", "In r²SCAN, a gap as narrow as this crystal's is often half the real one, or less."]}, "run_times": {"this_property": ["The learned potential PET-OMat, first guess at the structure, which DFT may not use (6 atoms): 9 s on 4 vCPUs (AMD EPYC).", "The learned potential PET-OMat, screening and relaxations of candidate slabs, 3 runs (at most 128 atoms): from 29 s (1 face) to 5.0 min (13 faces) on 16 vCPUs (AMD EPYC), summing to 6.3 min.", "r²SCAN relaxation in a fixed cell, 7 runs (cell with vacuum): from 24 s (24 atoms, 45 k-points, 3 steps) to 1.7 min (84 atoms, 9 k-points, 4 steps) on 16 vCPUs (AMD EPYC), summing to 5.8 min.", "r²SCAN single point, 8 runs: from 21 s (30 atoms, 21 k-points, cell with vacuum) to 3.1 min (42 atoms, 91 k-points, cell with vacuum) on 16 vCPUs (AMD EPYC), summing to 8.7 min.", "r²SCAN single point, 5 runs: from 12 s (6 atoms, 273 k-points) to 89 s (6 atoms, 1,820 k-points) on 4 vCPUs (AMD EPYC), summing to 3.1 min.", "r²SCAN single point with band energies, 2 runs (cell with vacuum): 57 s (42 atoms, 21 k-points, bands at 21 k-points) and 4.5 min (84 atoms, 16 k-points, bands at 20 k-points) on 16 vCPUs (AMD EPYC).", "r²SCAN single point with band energies (6 atoms, 196 k-points, bands at 1 k-point): 7 s on 4 vCPUs (AMD EPYC).", "HSE06 single point with band energies (6 atoms, 196 k-points, bands at 2 k-points): 29 s on 16 vCPUs (AMD EPYC).", "HSE06 single point, 2 runs (cell with vacuum): 98 s (30 atoms, 8 k-points) and 1.9 min (60 atoms, 4 k-points) on 16 vCPUs (AMD EPYC).", "r²SCAN single point, 2 runs (104 k-points, cell with vacuum): 86 s (24 atoms) and 3.3 min (36 atoms) on 16 vCPUs (AMD EPYC).", "r²SCAN single point (24 atoms, 15 k-points, cell with vacuum): 40 s on 4 vCPUs (AMD EPYC).", "HSE06 single point (24 atoms, 15 k-points, cell with vacuum): 8.9 min on 16 vCPUs (AMD EPYC).", "Together these used 12 vCPU-hours.", "These runs were for 4 cuts of its faces together."]}}